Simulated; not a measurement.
{"material": "A free film of monoclinic (P2₁/c) Hf0.5Zr0.5O2 with (-111) faces, 5 layers of cations thick, at its crystal's own lattice, with 4 × (HF taken up) on each face of the cell", "series": ["A free film of monoclinic (P2₁/c) Hf0.5Zr0.5O2 with (-111) faces, 5 layers of cations thick, at its crystal's own lattice, with both faces ended alike. What changes is the ending.", "A free film of a compound in the phase monoclinic (P2₁/c) with (-111) faces, 5 layers of cations thick, at its crystal's own lattice, with 4 × (HF taken up) on each face of the cell. What changes is the compound.", "A free film of monoclinic (P2₁/c) Hf0.5Zr0.5O2 with (-111) faces, 5 layers of cations thick, at its crystal's own lattice, with n × (HF taken up) on each face of the cell. What changes is the number n.", "A free film of Hf0.5Zr0.5O2 with faces that come from the fluorite cube's {111}, 5 layers of cations thick, at its crystal's own lattice, with 4 × (HF taken up) on each face of the cell. What changes is the phase and its face."], "method": "Plane-wave PAW DFT in VASP 6.6.1, with static nuclei and a 600 eV cutoff, on a neutral periodic film of Zr10Hf10O40F8H8 with 14 Å of vacuum and a dipole correction. It was cut from the crystal's r²SCAN+rVV10 structure (indexed on a cell of 5.107, 5.209 and 5.268 Å at 90.0°, 99.2° and 90.0°), with a face of 6.726 × 7.295 Å at 63.6°. Hf and Zr fill alternate planes, which cross the film. Energies are on a 1×2 k-mesh that is shifted off Γ. Levels are on a 2×2 one with Γ, which can miss a band's edge, and so are HSE06's energies, as differences from r²SCAN+rVV10's. One-shot HSE06 is HSE06's energy and levels on r²SCAN+rVV10's orbitals, without self-consistency. There is no vibrational energy, substrate or electrode. The learned potential PET-MAD, with an electrostatic term of ours, relaxed 1814 arrangements of a face on 1 cut of the crystal, with the inside held, and then 48 whole films. It also relaxed 3 starts made from the forms that like films take at another thickness or strain, in a smaller cell or in a like compound, or from its own with Hf and Zr exchanged. This film comes from such a start. With steps from PET-MAD, r²SCAN+rVV10 relaxed 7 structures, and this is the lowest that keeps the phase. The others ended +0.04, +0.08, +0.10, +0.34, +0.38 and +0.42 eV from it. No larger cell was searched, and no other phase unless this film or a like one fell into it. Every atom was free, with no symmetry. The other functionals' values are single points on that structure and on its crystal's. By our own marks, a film keeps its phase if at most a twentieth of its middle layers' bonds break, as few are new, and as vectors they lie within 0.42 Å of the crystal's on average. A bond that moves by over 1.2 Å counts as broken.", "known_errors": ["We have no measured energy for this sort of ending.", "The crystals' ionisation energies in HSE06, one-shot or self-consistent, against 9 from photoemission on oxides and GaN: 7% off on average (our mark is 10%), and 3 are too large in size; the changes between them are 71% off (mark 50%), and 24 of 27 go the right way. This missed our marks.", "A search with twice the effort, from another seed, found a lower form, by over 0.02 J/m², in 3 of 34 films with an ending or moved ions that keep their phase. The largest gain was 0.09 J/m², or 8% of their mean surface energy.", "The records give the forms so found, but a film with no such start may have missed as much.", "With hydrogen on the faces, the levels depend on which of several nearly tied arrangements is lowest. In 33 of our first 94 watered films with several forms, those within 0.1 eV of each other differed by over 0.5 eV in the vacuum's step, and by up to 1.9 eV, or 30% of an ionisation energy.", "In PBEsol, Quantum ESPRESSO's energies for each area differ from VASP's by 1.1% on average, in 82 of our bare films.", "On average over the 306 of our bare Hf0.5Zr0.5O2 films that had both, one-shot HSE06 differs from self-consistent HSE06 by 0.2% in the energy for each area, +0.05 eV (+0.6%) in the ionisation energy and +0.13 eV (+2.4%) in the gap."], "thickness_at_the_crystal's_density_nm": 1.57, "r²SCAN+rVV10_phase": "Of the 50 bonds that its middle has as cut, it has broken 0, and it has made 0 new. As vectors they lie 0.05 Å from the crystal's. The coordination there is 6.7. So it keeps its phase.", "energies": {"about": "The film's energy over that of its crystal and the gases, for the area of its two faces, so it's their mean. The cell takes up 8 HF, as free molecules at 0 K.", "surface_energy_J_per_m2": {"r²SCAN+rVV10": -1.076, "r²SCAN": -1.134, "PBEsol": -1.019, "LDA": -1.333, "one-shot HSE06": -0.944}, "the_compound's_usual_phase": "monoclinic (P2₁/c)", "the_film's_energy_over_that_phase's_crystal_and_the_gases_meV_per_cation": {"r²SCAN+rVV10": -295.4, "r²SCAN": -311.3, "PBEsol": -279.7, "LDA": -365.7, "one-shot HSE06": -259.2}, "coverage": "9.10 × (HF taken up) per nm²", "energy_of_the_change_from_the_bare_film_eV": {"for": "each (HF taken up)", "r²SCAN+rVV10": -1.719, "r²SCAN": -1.599, "PBEsol": -1.472, "LDA": -1.835, "one-shot HSE06": -1.39, "methods_agree_on_the_sign": "yes"}}, "r²SCAN+rVV10_stress": {"about": "The film's stress beyond its crystal's, as the mean of its two faces. It's positive where a face would shrink, and x is along the cell's first axis.", "surface_stress_N_per_m": {"xx": -0.36, "yy": -0.57, "xy": -0.18}}, "levels_eV": {"the_top's_vacuum_over_the_bottom's": {"r²SCAN+rVV10": -0.03, "r²SCAN": -0.03, "PBEsol": -0.02, "LDA": -0.03}, "about_the_edges": "Against the vacuum beside each face. The film's own edges are its last filled and first empty levels, wherever in the film they lie. The crystal's edges are those of the bulk, placed by the mean potential at the middle layers' cations, so they leave out surface states and confinement.", "the_film's_own_edges": {"r²SCAN+rVV10": {"top": {"ionisation_energy": 6.77, "electron_affinity": 2.37}, "bottom": {"ionisation_energy": 6.79, "electron_affinity": 2.4}, "gap": 4.39}, "one-shot HSE06": {"top": {"ionisation_energy": 7.5, "electron_affinity": 1.92}, "bottom": {"ionisation_energy": 7.53, "electron_affinity": 1.95}, "gap": 5.58}}, "the_crystal's_edges": {"r²SCAN+rVV10": {"top": {"ionisation_energy": 6.7, "electron_affinity": 2.43}, "bottom": {"ionisation_energy": 6.73, "electron_affinity": 2.46}, "gap": 4.27}, "one-shot HSE06": {"top": {"ionisation_energy": 7.43, "electron_affinity": 1.98}, "bottom": {"ionisation_energy": 7.46, "electron_affinity": 2.01}, "gap": 5.44}}, "change_in_the_crystal's_ionisation_energy_from_the_bare_film_as_the_faces'_mean": {"r²SCAN+rVV10": -0.5, "one-shot HSE06": -0.5, "methods_agree_on_the_sign": "yes"}}, "r²SCAN+rVV10_structure": {"about": "Coordinations are Hoppe's effective ones, with their weighted bond lengths. An anion's charge is Bader's, with its hydrogens'. A face's anions are those down to 1.2 Å under its outer layer of cations.", "space_group_within_0.05_A": "P1", "its_cut_leaves_two_like_faces": true, "the_crystal": {"coordination": 6.7, "bond_A": 2.134, "bader_charge_e": 2.67, "anions": ["4 O on 3 cations at 2.09 Å, -1.31 e", "4 O on 4 cations at 2.20 Å, -1.36 e"]}, "layers_of_cations_from_the_top": {"coordination": [7.1, 6.7, 6.7, 6.7, 7.1], "bond_A": [2.132, 2.132, 2.133, 2.132, 2.134], "bader_charge_e": [2.71, 2.66, 2.67, 2.66, 2.71]}, "spacings_between_them_A": [3.175, 3.166, 3.167, 3.177], "their_changes_from_the_crystal's_percent": [0.9, 0.6, 0.6, 1.0], "each_face's_anions_and_any_foreign_ones_inside": {"top": ["1 F on 1 cation at 2.02 Å, -0.75 e", "2 F on 2 cations at 2.20 Å, -0.77 e", "1 F on 3 cations at 2.24 Å, -0.79 e", "4 O on 3 cations at 2.09 Å, -1.30 e", "2 O on 4 cations at 2.18 Å, -1.34 e", "2 OH2 on 1 cation at 2.30 Å, +0.05 e"], "bottom": ["1 F on 1 cation at 2.02 Å, -0.75 e", "2 F on 2 cations at 2.20 Å, -0.77 e", "1 F on 3 cations at 2.23 Å, -0.79 e", "4 O on 3 cations at 2.09 Å, -1.29 e", "2 O on 4 cations at 2.18 Å, -1.34 e", "2 OH2 on 1 cation at 2.31 Å, +0.05 e"]}, "cell_A": [[6.726, 0.0, 0.0], [3.239, 6.537, 0.0], [0.0, 0.0, 31.7]], "fractional_positions": {"H": "0.1614 0.7573 0.7796; 0.6671 0.6785 0.7769; 0.2451 0.5188 0.7763; 0.6645 0.4709 0.7628; 0.0466 0.4235 0.2346; 0.4754 0.3699 0.2224; 0.0495 0.2142 0.2205; 0.5629 0.1304 0.2204", "F": "0.4593 0.2932 0.7739; 0.3491 0.0005 0.7446; 0.8066 0.2233 0.7383; 0.4179 0.5085 0.7004; 0.3066 0.3820 0.2978; 0.9054 0.6667 0.2599; 0.3638 0.8939 0.2527; 0.2579 0.5956 0.2238", "O": "0.1186 0.6541 0.7702; 0.5871 0.6202 0.7610; 0.7199 0.8740 0.7163; 0.1591 0.3592 0.7159; 0.1357 0.8821 0.6943; 0.7926 0.5431 0.6763; 0.3701 0.0600 0.6679; 0.7194 0.1795 0.6622; 0.0918 0.6038 0.6372; 0.4556 0.7186 0.6272; 0.0131 0.2408 0.6206; 0.6987 0.8859 0.6034; 0.4220 0.2649 0.5930; 0.0976 0.9153 0.5779; 0.6629 0.4345 0.5723; 0.0220 0.5492 0.5596; 0.3979 0.9636 0.5376; 0.7570 0.0880 0.5269; 0.3150 0.6119 0.5203; 0.0004 0.2566 0.5043; 0.7241 0.6327 0.4931; 0.4006 0.2827 0.4779; 0.9651 0.8043 0.4720; 0.3212 0.9228 0.4603; 0.6962 0.3386 0.4385; 0.0593 0.4580 0.4266; 0.6177 0.9801 0.4202; 0.3023 0.6251 0.4044; 0.0254 0.0046 0.3944; 0.7026 0.6543 0.3777; 0.2659 0.1742 0.3717; 0.6264 0.2844 0.3610; 0.9978 0.7110 0.3357; 0.3524 0.8328 0.3305; 0.9227 0.3528 0.3218; 0.5865 0.0079 0.3031; 0.9947 0.0208 0.2828; 0.5608 0.5348 0.2822; 0.1291 0.2745 0.2360; 0.6024 0.2364 0.2293", "Hf": "0.5120 0.1835 0.7143; 0.4827 0.7703 0.6960; 0.8149 0.5779 0.6095; 0.7710 0.1292 0.5983; 0.1157 0.9478 0.5102; 0.0759 0.4988 0.4964; 0.4195 0.3156 0.4107; 0.3777 0.8685 0.3977; 0.7054 0.6953 0.3118; 0.6889 0.2361 0.2990", "Zr": "0.0271 0.6591 0.6996; 0.0132 0.1973 0.6868; 0.3419 0.0247 0.6004; 0.2993 0.5769 0.5878; 0.6439 0.3937 0.5019; 0.6041 0.9439 0.4880; 0.9492 0.7637 0.3996; 0.9046 0.3147 0.3890; 0.2361 0.1229 0.3021; 0.2060 0.7097 0.2832"}}, "run_times": ["a crystal's r²SCAN+rVV10 relaxation in VASP, with steps from PET-MAD (12 atoms): 255 s on 16 vCPUs (AMD EPYC).", "a search of the faces with the learned potential PET-MAD, 5 runs (60 to 76 atoms): 226 to 1,647 s each on 16 vCPUs (AMD EPYC, Intel Xeon).", "a film's r²SCAN+rVV10 relaxation in VASP, with steps from PET-MAD, 8 runs (60 to 76 atoms): 659 to 1,789 s each on 16 vCPUs (AMD EPYC, Intel Xeon).", "relaxations with the learned potential PET-MAD, 3 runs (60 to 76 atoms): 31 to 56 s each on 8 vCPUs (AMD EPYC, Intel Xeon).", "a film's single points in VASP, in r²SCAN+rVV10, r²SCAN, PBEsol and the LDA, with Bader's charges by critic2, 2 runs (60 to 76 atoms): 1,228 to 1,947 s each on 16 vCPUs (AMD EPYC).", "a film's one-shot HSE06 single point in VASP, after one in r²SCAN+rVV10 (76 atoms): 1,336 s on 32 vCPUs (AMD EPYC).", "a crystal's single points in VASP, in r²SCAN+rVV10, r²SCAN, PBEsol and the LDA, with Bader's charges by critic2 (12 atoms): 233 s on 8 vCPUs (AMD EPYC).", "a crystal's one-shot HSE06 single point in VASP, after one in r²SCAN+rVV10, 2 runs (12 atoms): 210 to 269 s each on 8 vCPUs (AMD EPYC).", "a crystal's single points in VASP, in r²SCAN+rVV10, r²SCAN, PBEsol and the LDA, with Bader's charges by critic2 (12 atoms): 322 s on 16 vCPUs (AMD EPYC).", "a film's one-shot HSE06 single point in VASP, after one in r²SCAN+rVV10 (60 atoms): 1,235 s on 16 vCPUs (Intel Xeon).", "a molecule's r²SCAN+rVV10 relaxation in VASP, and its single points in the other functionals (2 atoms): 496 s on 16 vCPUs (AMD EPYC)."]}